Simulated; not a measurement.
{"formula": "InTaO4", "space_group": "P2/c", "property": "the elastic constants, and the bulk, shear and Young's moduli", "method": {"name": "small strains, starting from the crystal as relaxed in rev-vdW-DF2", "program": "VASP 6.6.1", "run_in": "rev-vdW-DF2", "as_run": ["VASP strained the relaxed crystal, in rev-vdW-DF2."], "in_general": "The cell is strained slightly along each independent direction, its atoms are relaxed, and the elastic constants are read from the stresses, in the ground state's own method and magnetic order. The moduli are Hill's means for a dense polycrystal at 0 K. They say how a perfect crystal gives at first, and nothing of when it yields or breaks. Our DFT code, VASP or ABINIT gives the forces and stresses, and our own scripts fit the constants to them. Outside our DFT code they also relax the atoms, and they correct VASP's stress for its cutoff."}, "notes": ["VASP strained the relaxed crystal, in rev-vdW-DF2."], "values": {"bulk_modulus_in_GPa": 175, "shear_modulus_in_GPa": 70, "Young's_modulus_in_GPa": 185}, "structure": {"cell": {"a": 4.856, "b": 5.836, "c": 5.193, "beta": 91.27}, "sites": [["In", "2e", 0, 0.1772, 0.25], ["Ta", "2f", 0.5, 0.6725, 0.25], ["O", "4g", 0.2411, 0.1198, 0.5992], ["O", "4g", 0.2852, 0.3979, 0.0633]], "relaxed_in": "rev-vdW-DF2", "starting_structure": "a measured one from the Crystallography Open Database"}, "notes_on_the_results": {"notes": ["Elastic constants in GPa (atoms relaxed under strains of about 1%, x along a and y in the plane of a and b): C₁₁ = 248, C₁₂ = 146, C₁₃ = 143, C₂₂ = 244, C₂₃ = 109, C₃₃ = 288, C₄₄ = 74.4, C₅₅ = 89.6, C₆₆ = 70.2, C₁₅ = 4.3, C₂₅ = −6.0, C₃₅ = 18.8, C₄₆ = −8.7.", "A polycrystal, by Hill's mean: bulk modulus 175 GPa, shear modulus 70.1 GPa, Young's modulus 185 GPa, Poisson's ratio 0.32."]}, "run_times": {"this_calculation": ["The learned potential PET-OMat, finite-difference Hessian to precondition DFT's relaxation, 9 runs (12 atoms): 9 to 10 s each on 4 vCPUs (AMD EPYC), summing to 84 s.", "VASP, rev-vdW-DF2 relaxation in a fixed cell for the elastic constants, 9 runs (12 atoms, 120 k-points): from 2.2 min (2 steps) to 10 min (3 steps) on 16 vCPUs, summing to 51 min.", "Together these used 14 vCPU-hours."]}}